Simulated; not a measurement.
{"series": "Responses to fields and strains: AlN with n B on cation sites, in a cell of 48 formula units, with the dopants filling whole columns along c, stress-free", "what_changes": "the number n", "about": "These values are gathered from the members' own records, and the series may have further members that aren't given here. A pair of members is compared in the methods that have both. The methods disagree on it if two put it in opposite orders, each by more than any stated margin, and it's otherwise too close to tell if one is within that margin. Signs are counted likewise. A percentage is null where the mean size is within the margin. Agreement between methods doesn't show that they're right.", "quantities": [{"quantity": "the wurtzite phase's static permittivity along c", "methods_and_checks": ["DFT, for one domain at 0 K, from structures that the learned potential PET-MAD proposed. Each functional has its own relaxations. Against measurements, the static permittivity of stress-free cells in r²SCAN+rVV10 had errors of −35 to +15% (9 values) in AlN and its alloys."], "members": [{"member": "n = 0 (Al48N48)", "r²SCAN+rVV10": 9.15, "r²SCAN": 9.17, "PBEsol": 9.79, "LDA": 9.53, "HSE06": 9.15}, {"member": "n = 4 (Al44B4N48)", "r²SCAN+rVV10": 9.43, "r²SCAN": 9.46, "PBEsol": 10.05, "LDA": 9.77, "HSE06": 9.38}, {"member": "n = 8 (Al40B8N48)", "r²SCAN+rVV10": 9.72, "r²SCAN": 9.75, "PBEsol": 10.3, "LDA": 10.0, "HSE06": 9.61}, {"member": "n = 12 (Al36B12N48)", "r²SCAN+rVV10": 9.87, "r²SCAN": 9.91, "PBEsol": 10.38, "LDA": 10.07, "HSE06": 9.7}], "agreement": {"margin": 0.05, "all methods": {"on_each_member's_sign": {"agree": 4, "disagree": 0}, "on_each_pair's_order": {"agree": 6, "disagree": 0}}, "r²SCAN against r²SCAN+rVV10": {"on_each_member's_sign": {"agree": 4, "disagree": 0}, "on_each_pair's_order": {"agree": 6, "disagree": 0}, "mean_difference": 0.03, "mean_absolute_difference_as_percent_of_the_mean_size": 0.3, "mean_absolute_difference_in_changes_between_members_as_percent_of_their_mean_size": 2.4}, "PBEsol against r²SCAN+rVV10": {"on_each_member's_sign": {"agree": 4, "disagree": 0}, "on_each_pair's_order": {"agree": 6, "disagree": 0}, "mean_difference": 0.588, "mean_absolute_difference_as_percent_of_the_mean_size": 6.2, "mean_absolute_difference_in_changes_between_members_as_percent_of_their_mean_size": 17.6}, "LDA against r²SCAN+rVV10": {"on_each_member's_sign": {"agree": 4, "disagree": 0}, "on_each_pair's_order": {"agree": 6, "disagree": 0}, "mean_difference": 0.3, "mean_absolute_difference_as_percent_of_the_mean_size": 3.1, "mean_absolute_difference_in_changes_between_members_as_percent_of_their_mean_size": 24.5}, "HSE06 against r²SCAN+rVV10": {"on_each_member's_sign": {"agree": 4, "disagree": 0}, "on_each_pair's_order": {"agree": 6, "disagree": 0}, "mean_difference": -0.0825, "mean_absolute_difference_as_percent_of_the_mean_size": 0.9, "mean_absolute_difference_in_changes_between_members_as_percent_of_their_mean_size": 23.3}}}, {"quantity": "the wurtzite phase's e33, in C/m²", "methods_and_checks": ["DFT, for one domain at 0 K, from structures that the learned potential PET-MAD proposed. Each functional has its own relaxations. Against measurements, the constants e of stress-free cells in r²SCAN+rVV10 had errors of −13 to +24% (14 values) in AlN and its alloys."], "members": [{"member": "n = 0 (Al48N48)", "r²SCAN+rVV10": 1.51, "r²SCAN": 1.46, "PBEsol": 1.59, "LDA": 1.64, "HSE06": 1.53}, {"member": "n = 4 (Al44B4N48)", "r²SCAN+rVV10": 1.49, "r²SCAN": 1.44, "PBEsol": 1.6, "LDA": 1.66, "HSE06": 1.53}, {"member": "n = 8 (Al40B8N48)", "r²SCAN+rVV10": 1.42, "r²SCAN": 1.36, "PBEsol": 1.61, "LDA": 1.68, "HSE06": 1.52}, {"member": "n = 12 (Al36B12N48)", "r²SCAN+rVV10": 1.2, "r²SCAN": 1.12, "PBEsol": 1.46, "LDA": 1.54, "HSE06": 1.35}], "agreement": {"margin": 0.015, "all methods": {"on_each_member's_sign": {"agree": 4, "disagree": 0}, "on_each_pair's_order": {"agree": 3, "disagree": 3}}, "r²SCAN against r²SCAN+rVV10": {"on_each_member's_sign": {"agree": 4, "disagree": 0}, "on_each_pair's_order": {"agree": 6, "disagree": 0}, "mean_difference": -0.06, "mean_absolute_difference_as_percent_of_the_mean_size": 4.3, "mean_absolute_difference_in_changes_between_members_as_percent_of_their_mean_size": 10.0}, "PBEsol against r²SCAN+rVV10": {"on_each_member's_sign": {"agree": 4, "disagree": 0}, "on_each_pair's_order": {"agree": 3, "disagree": 1, "too_close_to_tell": 2}, "mean_difference": 0.16, "mean_absolute_difference_as_percent_of_the_mean_size": 11.4, "mean_absolute_difference_in_changes_between_members_as_percent_of_their_mean_size": 62.0}, "LDA against r²SCAN+rVV10": {"on_each_member's_sign": {"agree": 4, "disagree": 0}, "on_each_pair's_order": {"agree": 3, "disagree": 3}, "mean_difference": 0.225, "mean_absolute_difference_as_percent_of_the_mean_size": 16.0, "mean_absolute_difference_in_changes_between_members_as_percent_of_their_mean_size": 72.0}, "HSE06 against r²SCAN+rVV10": {"on_each_member's_sign": {"agree": 4, "disagree": 0}, "on_each_pair's_order": {"agree": 3, "disagree": 0, "too_close_to_tell": 3}, "mean_difference": 0.0775, "mean_absolute_difference_as_percent_of_the_mean_size": 5.5, "mean_absolute_difference_in_changes_between_members_as_percent_of_their_mean_size": 45.0}}}, {"quantity": "the wurtzite phase's d33 with its plane clamped, in pm/V", "methods_and_checks": ["DFT, for one domain at 0 K, from structures that the learned potential PET-MAD proposed. Each functional has its own relaxations. Against measurements, the constants d of stress-free cells in r²SCAN+rVV10 had errors of −22 to +28% (9 values) in AlN and its alloys."], "members": [{"member": "n = 0 (Al48N48)", "r²SCAN+rVV10": 3.92, "r²SCAN": 3.81, "PBEsol": 4.48, "LDA": 4.43, "HSE06": 4.02}, {"member": "n = 4 (Al44B4N48)", "r²SCAN+rVV10": 3.78, "r²SCAN": 3.67, "PBEsol": 4.41, "LDA": 4.38, "HSE06": 3.92}, {"member": "n = 8 (Al40B8N48)", "r²SCAN+rVV10": 3.66, "r²SCAN": 3.52, "PBEsol": 4.43, "LDA": 4.41, "HSE06": 3.89}, {"member": "n = 12 (Al36B12N48)", "r²SCAN+rVV10": 3.13, "r²SCAN": 2.96, "PBEsol": 3.98, "LDA": 4.0, "HSE06": 3.44}], "agreement": {"margin": 0.05, "all methods": {"on_each_member's_sign": {"agree": 4, "disagree": 0}, "on_each_pair's_order": {"agree": 3, "disagree": 0, "too_close_to_tell": 3}}, "r²SCAN against r²SCAN+rVV10": {"on_each_member's_sign": {"agree": 4, "disagree": 0}, "on_each_pair's_order": {"agree": 6, "disagree": 0}, "mean_difference": -0.132, "mean_absolute_difference_as_percent_of_the_mean_size": 3.7, "mean_absolute_difference_in_changes_between_members_as_percent_of_their_mean_size": 8.4}, "PBEsol against r²SCAN+rVV10": {"on_each_member's_sign": {"agree": 4, "disagree": 0}, "on_each_pair's_order": {"agree": 4, "disagree": 0, "too_close_to_tell": 2}, "mean_difference": 0.703, "mean_absolute_difference_as_percent_of_the_mean_size": 19.4, "mean_absolute_difference_in_changes_between_members_as_percent_of_their_mean_size": 40.6}, "LDA against r²SCAN+rVV10": {"on_each_member's_sign": {"agree": 4, "disagree": 0}, "on_each_pair's_order": {"agree": 3, "disagree": 0, "too_close_to_tell": 3}, "mean_difference": 0.682, "mean_absolute_difference_as_percent_of_the_mean_size": 18.8, "mean_absolute_difference_in_changes_between_members_as_percent_of_their_mean_size": 49.4}, "HSE06 against r²SCAN+rVV10": {"on_each_member's_sign": {"agree": 4, "disagree": 0}, "on_each_pair's_order": {"agree": 5, "disagree": 0, "too_close_to_tell": 1}, "mean_difference": 0.195, "mean_absolute_difference_as_percent_of_the_mean_size": 5.4, "mean_absolute_difference_in_changes_between_members_as_percent_of_their_mean_size": 28.9}}}, {"quantity": "the wurtzite phase's thickness coupling kt², in %", "methods_and_checks": ["DFT, for one domain at 0 K, from structures that the learned potential PET-MAD proposed. Each functional has its own relaxations. Against measurements, the coupling of stress-free cells in r²SCAN+rVV10 had errors of −4 to +94% (7 values) in AlN and its alloys."], "members": [{"member": "n = 0 (Al48N48)", "r²SCAN+rVV10": 6.8, "r²SCAN": 6.4, "PBEsol": 7.6, "LDA": 7.9, "HSE06": 7.1}, {"member": "n = 4 (Al44B4N48)", "r²SCAN+rVV10": 6.3, "r²SCAN": 5.9, "PBEsol": 7.3, "LDA": 7.8, "HSE06": 6.7}, {"member": "n = 8 (Al40B8N48)", "r²SCAN+rVV10": 5.7, "r²SCAN": 5.3, "PBEsol": 7.2, "LDA": 7.7, "HSE06": 6.5}, {"member": "n = 12 (Al36B12N48)", "r²SCAN+rVV10": 4.1, "r²SCAN": 3.6, "PBEsol": 5.9, "LDA": 6.5, "HSE06": 5.1}], "agreement": {"margin": 0.15, "all methods": {"on_each_member's_sign": {"agree": 4, "disagree": 0}, "on_each_pair's_order": {"agree": 4, "disagree": 0, "too_close_to_tell": 2}}, "r²SCAN against r²SCAN+rVV10": {"on_each_member's_sign": {"agree": 4, "disagree": 0}, "on_each_pair's_order": {"agree": 6, "disagree": 0}, "mean_difference": -0.425, "mean_absolute_difference_as_percent_of_the_mean_size": 7.4, "mean_absolute_difference_in_changes_between_members_as_percent_of_their_mean_size": 3.4}, "PBEsol against r²SCAN+rVV10": {"on_each_member's_sign": {"agree": 4, "disagree": 0}, "on_each_pair's_order": {"agree": 5, "disagree": 0, "too_close_to_tell": 1}, "mean_difference": 1.28, "mean_absolute_difference_as_percent_of_the_mean_size": 22.3, "mean_absolute_difference_in_changes_between_members_as_percent_of_their_mean_size": 40.2}, "LDA against r²SCAN+rVV10": {"on_each_member's_sign": {"agree": 4, "disagree": 0}, "on_each_pair's_order": {"agree": 4, "disagree": 0, "too_close_to_tell": 2}, "mean_difference": 1.75, "mean_absolute_difference_as_percent_of_the_mean_size": 30.6, "mean_absolute_difference_in_changes_between_members_as_percent_of_their_mean_size": 50.6}, "HSE06 against r²SCAN+rVV10": {"on_each_member's_sign": {"agree": 4, "disagree": 0}, "on_each_pair's_order": {"agree": 6, "disagree": 0}, "mean_difference": 0.625, "mean_absolute_difference_as_percent_of_the_mean_size": 10.9, "mean_absolute_difference_in_changes_between_members_as_percent_of_their_mean_size": 28.7}}}, {"quantity": "the wurtzite phase's C33, in GPa", "methods_and_checks": ["DFT, for one domain at 0 K, from structures that the learned potential PET-MAD proposed. Each functional has its own relaxations. Against measurements, the stiffness of stress-free cells in r²SCAN+rVV10 had errors of −16 to +14% (19 values) in AlN and its alloys."], "members": [{"member": "n = 0 (Al48N48)", "r²SCAN+rVV10": 384.0, "r²SCAN": 384.0, "PBEsol": 354.0, "LDA": 371.0, "HSE06": 381.0}, {"member": "n = 4 (Al44B4N48)", "r²SCAN+rVV10": 393.0, "r²SCAN": 392.0, "PBEsol": 363.0, "LDA": 380.0, "HSE06": 391.0}, {"member": "n = 8 (Al40B8N48)", "r²SCAN+rVV10": 388.0, "r²SCAN": 387.0, "PBEsol": 363.0, "LDA": 380.0, "HSE06": 389.0}, {"member": "n = 12 (Al36B12N48)", "r²SCAN+rVV10": 384.0, "r²SCAN": 380.0, "PBEsol": 366.0, "LDA": 386.0, "HSE06": 391.0}], "agreement": {"margin": 1.5, "all methods": {"on_each_member's_sign": {"agree": 4, "disagree": 0}, "on_each_pair's_order": {"agree": 2, "disagree": 3, "too_close_to_tell": 1}}, "r²SCAN against r²SCAN+rVV10": {"on_each_member's_sign": {"agree": 4, "disagree": 0}, "on_each_pair's_order": {"agree": 5, "disagree": 0, "too_close_to_tell": 1}, "mean_difference": -1.5, "mean_absolute_difference_as_percent_of_the_mean_size": 0.4, "mean_absolute_difference_in_changes_between_members_as_percent_of_their_mean_size": 38.7}, "PBEsol against r²SCAN+rVV10": {"on_each_member's_sign": {"agree": 4, "disagree": 0}, "on_each_pair's_order": {"agree": 2, "disagree": 2, "too_close_to_tell": 2}, "mean_difference": -25.8, "mean_absolute_difference_as_percent_of_the_mean_size": 6.6, "mean_absolute_difference_in_changes_between_members_as_percent_of_their_mean_size": 132.3}, "LDA against r²SCAN+rVV10": {"on_each_member's_sign": {"agree": 4, "disagree": 0}, "on_each_pair's_order": {"agree": 2, "disagree": 2, "too_close_to_tell": 2}, "mean_difference": -8.0, "mean_absolute_difference_as_percent_of_the_mean_size": 2.3, "mean_absolute_difference_in_changes_between_members_as_percent_of_their_mean_size": 161.3}, "HSE06 against r²SCAN+rVV10": {"on_each_member's_sign": {"agree": 4, "disagree": 0}, "on_each_pair's_order": {"agree": 3, "disagree": 1, "too_close_to_tell": 2}, "mean_difference": 0.75, "mean_absolute_difference_as_percent_of_the_mean_size": 0.8, "mean_absolute_difference_in_changes_between_members_as_percent_of_their_mean_size": 106.5}}}]}